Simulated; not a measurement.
{"formula": "BaSr4Pd2", "space_group": "Ima2", "property": "electric field gradients and quadrupole couplings", "method": {"name": "r²SCAN", "program": "our DFT code", "known_error": "In our tests on 74 crystals, 83 quadrupole couplings of various elements lay typically 10% from the measured ones, and within 25% four times in five, though small ones can be far off."}, "notes": ["The gradients are for atoms at rest. Vzz is the tensor's principal value of largest size. A coupling is the size of eQVzz/h, for the isotope's tabulated quadrupole moment Q (Stone, IAEA, INDC(NDS)-0833, 2021). A site's number counts its element's sites in the structure's order."], "caution": "Some of these results are doubtful; see the notes after them.", "structure": {"cell": {"a": 8.595, "b": 18.371, "c": 7.323}, "sites": [["Ba", "4b", 0.25, 0.1022, 0], ["Sr", "4b", 0.25, 0.5045, 0.0068], ["Sr", "4b", 0.25, 0.6154, 0.4903], ["Sr", "8c", 0.0052, 0.6878, 0.0325], ["Pd", "4a", 0, 0, 0.7927], ["Pd", "4b", 0.25, 0.7409, 0.7708]], "relaxed_in": "r²SCAN", "starting_structure": "a calculated one from the Alexandria database"}, "values": {"sites": {"Ba": {"Vzz_1e21_V_per_m2": 4.71, "asymmetry": 0.06, "Vzz_axis": "at 80° to its shortest bond (to Pd)", "isotope": "137Ba", "quadrupole_coupling_size_MHz": 26.9, "highest_NQR_line_MHz": 13.4}, "Sr1": {"Vzz_1e21_V_per_m2": 4.49, "asymmetry": 0.74, "isotope": "87Sr", "quadrupole_coupling_size_MHz": 33.1, "highest_NQR_line_MHz": 5.27}, "Sr2": {"Vzz_1e21_V_per_m2": -4.09, "asymmetry": 0.25, "isotope": "87Sr", "quadrupole_coupling_size_MHz": 30.2, "highest_NQR_line_MHz": 5.01}, "Sr3": {"Vzz_1e21_V_per_m2": 4.18, "asymmetry": 0.67, "isotope": "87Sr", "quadrupole_coupling_size_MHz": 30.8, "highest_NQR_line_MHz": 4.95}, "Pd1": {"Vzz_1e21_V_per_m2": -6.34, "asymmetry": 0.88, "isotope": "105Pd", "quadrupole_coupling_size_MHz": 101, "highest_NQR_line_MHz": 27.3}, "Pd2": {"Vzz_1e21_V_per_m2": 2.04, "asymmetry": 0.87, "isotope": "105Pd", "quadrupole_coupling_size_MHz": 32.5, "highest_NQR_line_MHz": 8.78}}}, "ground_state": {"method": "r²SCAN", "program": "our DFT code", "energy_above_hull_meV_per_atom": 68, "magnetic_order": "none"}, "notes_on_the_results": {"notes": ["Among the atoms of Ba, Vzz lies along 2 different directions.", "The gradient at Pd1 and Pd2 is what is left of large parts that cancel. In our repeats of gradients over 0.3 × 10²¹ V/m² that passed our other checks, our DFT code's and VASP's sizes differed by over a quarter at 3 of 36 sites of Pd and 12 of 55 of Pt.", "At Sr1, Sr2, Sr3, Pd1 and Pd2, a coarser mesh of k-points may change the gradient by up to a quarter, or by 0.04 × 10²¹ V/m² where it is small.", "Where the asymmetry is near 1, Vzz's sign and axis say little."]}, "run_times": {"this_property": ["Our DFT code, r²SCAN single point with electric field gradients, 2 runs (14 atoms): 20 s (147 k-points) and 30 s (320 k-points) on 16 vCPUs (AMD EPYC)."]}}